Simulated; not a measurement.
{"film": "Mo2N", "face": "β-Mo₂N(001)", "precursor": "MoI4", "co_reactants": ["N2H4"], "about": "A calculated cycle of thermal atomic layer deposition (ALD), in growth on one face of the film itself, so it says nothing of nucleation on another material. Its values are calculated, and use a measurement only where they say so. The precursor and the process may never have been tried, and volatility wasn't calculated. * marks an adsorbed species, (g) a gas and (s) a solid. Formulas show which atoms are joined, and no multiple bonds.", "caveat": "In rev-vdW-DF2's tests of this slab with Cl, CO and an adatom, a finer k-mesh than the energies' moved an energy of adsorption by up to 0.03 eV (1.3%), a wider cell (where the site was the same) by 0.01 eV (0.4%), and more held layers by 0.01 eV (0.6%), where the percentages are of those energies' mean size. In rev-vdW-DF2 3.5% of the bulk crystal's phonon modes are imaginary, down to 125i cm⁻¹, so it may distort, though this slab didn't. By that functional's static energies this ending would take up more N wherever the film is stable, so a lone fragment here binds to a face that would probably be partly covered. Vibrations are taken on a rigid slab, so by the reduced mass the stretch of a bond to one of its N, other than H's, can be a quarter or more too low. The film is taken to be this form of the crystal, though it may grow in another, or be amorphous.", "series": ["Thermal ALD on β-Mo₂N(001) with N2H4, in which the metal's precursor changes", "Thermal ALD on β-Mo₂N(001) from MoI4, in which the co-reactant changes", "Thermal ALD from MoI4 and N2H4, in which the film or its face changes"], "conditions": "MoI4 at 10 Pa for 2 s, then N2H4 at 100 Pa for 10 s, each followed by 5 s in vacuum.", "method": {"slab": "The slab was cut from the crystal at rev-vdW-DF2's lattice (a = 4.244, c = 7.987 Å), and is 10.3 Å thick, with its lowest 67% of atoms held and Mo and N outermost. In rev-vdW-DF2 it had the lowest surface energy of 12 endings with the film's own formula, of 8 low-index faces that aren't polar, each in its smallest cell.", "dft": "Plane-wave PAW DFT in our DFT code. Each adsorbed fragment and each step was calculated alone on a slab about 11 to 14 Å wide. Learned potentials proposed poses and paths, and rev-vdW-DF2 gave the structures and the adsorbates' harmonic vibrations. r²SCAN+rVV10, optB88-vdW and RPBE are single points on those. optB88-vdW is close kin to rev-vdW-DF2, so their agreement shows little. RPBE has no dispersion, and can leave a molecule unbound on those structures, which acts as a false barrier to its landing, so its kinetics means little for bulky precursors.", "network": "The steps were listed by rule: the loss of each ligand, the scissions of small fragments, chosen transfers of H and of ligands, and the ways to volatile products. A step outside that list may be faster. A metal complex or silane that any of our cycles doses is taken only in the pose in which it lands, even where a step makes it on the face. Some have a form that is lower by 0.2 to about 2 eV, so such a step can be far too slow. On a nitride the metal can also take one NH3, or a fragment of it, which may have fewer H as ligands leave. It keeps that while its other ligands leave in one assumed order. The metal and its N then join a nitride as at a kink, bare or with one adsorbed O, or in the further run with one halogen, and nitrides can grow in every run. No N bridges two adsorbed metal atoms, and the slab's own N can be bonded to, but leaves only by way of the solid. An amine or a hydrazine gives the metal N only by breaking on the face. For crowding, species with only N, H and the metal count as a co-reactant's, whichever reactant brought their N.", "rates": "Harmonic transition-state theory, on the adsorbates' own modes less a saddle's lowest, with those under 50 cm⁻¹ raised to that, and ideal gases with their full entropy. There's no tunnelling, and equivalent paths count once. Diffusion and a molecule's landing in its adsorbed state are assumed to have no barrier. An atom joins or leaves a solid, with no barrier, as a bare adatom. On a flat face a lone one usually lies well above the solid, so the last ligand may leave more easily at a real step or island. A metal atom can also do so with one of the face's O, as at a kink, and in a further run with one halogen. Either can give etching, which may or may not be real. Where DFT's layers of a compound film's own elements, or of Al or Zn, gather into islands, atoms also pass straight between those and the solids, which can speed etching as well as growth, though a step's values are a lone adatom's. Other atoms first have to leave theirs.", "simulation": "Our own mean-field rate equations, with 15 sites a nm² and nothing fitted to measurements, ran from the clean face for up to 100 cycles. Residues can go on building up for thousands, so even a growth that isn't marked as still changing may later fall, or stop. By-products never return, one with a metal, Si or B but no C or H leaves no faster than its vapour pressure in that functional allows (where it isn't also a reactant, and the calculated solids and 100 Pa of O2 can make it up; RPBE's is often many powers of ten above the others', and can give false etching), and the face keeps its structure. In a cycle, residues stay on top and block the face, and a solid that their chemical potentials favour is only noted. The precursor was also run by itself, on the steps that all its cycles on this face share, and once more with its metal's carbides, nitrides, oxides and phosphides free to grow and one atomic layer of the film within reach. Any carbon of its own can also become graphite, with no barrier, in a third such run, and in no other. In those three its own O, and its N except on a nitride, are crowded as its other fragments are. No other solid has a surface of its own, so the model can miss the growth of an oxide that ends a real window. The cycles ended sooner only where they repeated exactly, or were very slow to integrate. Any others are marked as still changing if their deposit varied by over 5% plus 0.005 atoms a nm² in the last 30, unless they swing. A swing's mean can depend on the time steps. The metal and each calculated compound of the film's two elements can grow, with no barrier to nucleation or to mixing, though a bare metal atom reaches a compound only through its pure solid, and one atomic layer of the earlier film can react in each cycle, or in the whole of a reactant's run by itself. Many windows rest on that depth. Bare foreign adatoms that are under 1e-20 a site name no solid, unless the face also holds islands of them, or bare carbon chains.", "crowding": "A fragment's binding weakens as in DFT's layers of it, or of one with the same two or more atoms other than H, and steeply beyond the densest, which a small cell can make too sharp for a large ligand. Any other, and NH3, is raised by the layer's spreading pressure times its van der Waals footprint, and if it's volatile by at most its binding. Any attraction in DFT's layers is left out, unless single atoms gather into islands. A gas with a calculated vapour pressure counts as volatile above 1e-4 Pa, a sharp switch that can itself start or stop the growth. Only this cycle's own layers lend their curves, so another cycle on this face may crowd the same fragment differently. A molecule that may lie on top of the layer takes almost no room, so one that evaporates slowly can pile up past a layer. A metal complex's saddle is raised as its reactants are, and any other by the mean of its two sides. There are no hydrogen bonds between unlike species, so NH3 and H2O are hindered too much. In 5678 of our rev-vdW-DF2 calculations of a fragment or a saddle in a layer of another, made after this rule was chosen, the mean rise was 0.52 eV, and 0.80 eV by this rule, whose mean error was 0.50 eV (77% of the rises' mean size). 40% of those layers were of O, CO, Cl or F, and 75% on pure metals. A full layer can jam, since a step's products need their whole size in it, which can give a false lack of growth. Growth can be very sensitive to those sizes: making one residue 7% smaller cut one cycle's a hundredfold, and giving fragments that differ only in H their own sizes, in place of one, moved some onsets by over 200 K, in several functionals alike. The model also assumes that H crowds only H, that bare metal atoms crowd only each other, that a co-reactant's own O, N, halogen, Si, B, Al or Zn species crowd only each other (but for O beside a halide or oxide precursor), and that all the rest crowd each other. In DFT's layers those groups do crowd each other. The assumption stands in for a real layer's defects and for reactions on top of it, so the groups' amounts can add up to more than a real face holds. One further run has a single group."}, "checks_against_measurements": ["This model missed our pass mark against published processes (70% of each outcome right, and temperatures within 50 K, better than guessing their median and 75% in order). So did an earlier version, whose cases guided its changes. It ran at its own doses, on flat faces, and is fitted to no case, but wasn't built blind to any. Growth counted, self-limited or not, at any temperature that the paper tried, unless one foreign solid stayed favoured. The figures are rev-vdW-DF2's. Its new cases are too few for a pass. Of 6 processes that grew the metal, it grew it in 3, but all of those are just old cases with one more dose. In 6 that grew an oxide or a nitride, it grew no metal, but nothing else either. For 7 precursors, its temperatures of decomposition were a mean 219 K from the published ones (42% of the absolute temperature; +162 K with its sign), or 120 K (23%; +40 K) if their carbon can become graphite, against 85 K for guessing their median. Many of the published ones are only upper bounds, and one is disputed. On the old cases, which are no test of the changes, it grew the metal in 19 of the 24 that did (RPBE in 4, and rev-vdW-DF2 in 2 if every adsorbate crowds every other), and wrongly in 3 of the 11 that didn't. It was off by 78 K (16%; +58 K) in 18 lowest reported temperatures of growth, against 47 K for guessing, and by 267 K (50%; +255 K) in 8 of decomposition, or 126 K (24%; +37 K) with graphite, against 86 K. Temperatures outside 50 to 650 °C count as those ends, and without graphite 9 of the 15 precursors didn't decompose below 650 °C. Most of the processes that grew the metal burn the ligands of Ru, Rh or Ir, and none confirms the model's growth from a chloride, or of a silicide or an aluminide.", "The model also missed our pass mark on published processes for Co, Cu, Ni, Pt, W and four nitrides, with no silicide or aluminide among them. They were listed beforehand, but the model was then changed after runs on closely related cycles, and a few weren't calculated. In rev-vdW-DF2 it grew the metal in 13 of 15 that did (7 if every adsorbate crowds every other, and 4 in RPBE), though two of those were only a Cu precursor's own decomposition. The count stayed at 13 until more of nitrogen's steps were added, which made it 14, but that came after these results had been seen, so the gain is no test. It grew the metal in just 2 of 12 more that had been set aside as poorer tests. It grew a conducting nitride in 2 of 10 that did, and only from 450 °C. Of 28 that gave an oxide, another nitride or nothing, it wrongly grew the conductor in 11 (4 with that crowding), and nothing in 14. With O₂ or O₃ as the only co-reactant, all 12 processes of Co, Cu, Ni and W really gave oxides, but it gave the metal in 7. It was off by a mean 122 K (23% of the absolute temperature; +89 K with its sign) in 11 lowest reported temperatures of growth, most of all on the nitrides, against 79 K for guessing their median. In 11 temperatures of decomposition, many only bounds and none on Cu or Ni, it was off by 264 K (51%; +264 K), or 135 K (26%; +84 K) with graphite, against 66 K. Those figures count as 650 °C the 2 that didn't grow below that, and the 7 that didn't decompose (1 with graphite).", "Against the tabulated enthalpies of 26 whole reactions of 12 precursors (halides, carbonyls and RuO₄), for each molecule of precursor, the mean absolute error was 1.57 eV (47% of the mean size) in rev-vdW-DF2, 1.59 (47%) in r²SCAN+rVV10, 1.94 (57%) in optB88-vdW and 1.76 (52%) in RPBE. Every one was too far uphill in every method, so the methods' spread doesn't show this error. VASP repeated three of them in all but RPBE, and was a further 0.05 to 0.36 eV uphill (2% to 13% of the error). In rev-vdW-DF2, 93 differences between them of over 0.3 eV (5.1 on average) were 15% off, and 95% had the right sign. So rev-vdW-DF2 missed our pass mark (0.5 eV and 15%). For 3 that burn two precursors' ligands, the mean absolute error was 5.53 eV (8.9% of the mean size) in rev-vdW-DF2, 4.46 (7.1%) in r²SCAN+rVV10, 5.67 (9.1%) in optB88-vdW and 4.88 (7.8%) in RPBE. So rev-vdW-DF2 missed our pass mark (the same).", "Against 15 barriers of small molecules on Ru, Rh, Ir and NiAl, derived from measurements (three are those of functionals that match molecular beams, one of them RPBE), the mean absolute error was 0.41 eV (46% of the mean size) in rev-vdW-DF2, 0.50 (55%) in r²SCAN+rVV10, 0.35 (39%) in optB88-vdW and 0.16 (18%) in RPBE. On average rev-vdW-DF2 put the 7 from the gas 0.56 eV (77%) too low, the 5 splittings on the surface 0.29 eV (31%) too low and the 3 recombinations 0.28 eV (22%) too high. In rev-vdW-DF2, 29 differences between them of over 0.2 eV (0.87 on average) were 58% off, and 86% had the right sign. So rev-vdW-DF2 missed our pass mark (0.2 eV and 25%, with differences under 50% off and 85% right in sign). RPBE met it. Trends between faces are barely tested. No measured case had a halogen, a precursor or a large ligand, or was on Mo or a silicide.", "Against 9 binding energies of H, O and small molecules on Ru, Rh and Ir, derived from measurements, the mean absolute error was 0.33 eV (29% of the mean size) in rev-vdW-DF2, 0.49 (43%) in r²SCAN+rVV10, 0.33 (29%) in optB88-vdW and 0.29 (25%) in RPBE. In rev-vdW-DF2, all of them were too strong. RPBE's error is mostly that of NH₃ and two alkanes, which it binds too weakly or not at all. In rev-vdW-DF2, 7 differences between them of over 0.2 eV (0.61 on average) were 25% off, and 100% had the right sign. So rev-vdW-DF2 missed our pass mark (0.2 eV and 25%, with differences under 50% off and 85% right in sign). Trends between faces are barely tested. No measured case had a halogen, a precursor or a large ligand, or was on Mo or a compound."], "this_network": {"fragments": 51, "steps": {"with a saddle": 71, "with no saddle on their lowest proposed path": 7, "with an estimated top": 24, "dropped, since a fragment of theirs falls apart by itself": 2, "left out for want of a value": 9}, "layers": 7, "left_out_such_as": ["Mo(NH2)I4* + H* → Mo(NH2)I3* + HI*", "Mo(NH)I4* → Mo(HI)NI3*", "Mo(NH)I4* → MoI4* + NH*", "Mo(NH)I4* + H* → Mo(NH)I3* + HI*", "Mo(NH2)I3* → Mo(HI)(NH)I2*", "Mo(NH2)I3* + H* → Mo(NH2)I2* + HI*"]}, "how_steps_are_given": "Each functional's list is the reaction energy and the barrier (electronic, in eV), and log10 of the rate constant per second at 200, 300 and 400 °C. All are for the bare face, and count from reactants that lie apart, so crowding changes them. A rate is the constant times each reactant's coverage, and a landing's is for one site at its dose's pressure. The bonds and the prefactor are rev-vdW-DF2's, and the prefactor goes with the electronic barrier at 300 °C. The lists of fastest steps rank only scissions, chosen transfers and desorption, and not additions or most other reverse steps, which may be faster.", "cycle": {"simulation": "rev-vdW-DF2's at 325 °C", "outcome": "growth, off the film's composition; the deposit rises steeply with a longer dose of MoI4, to several layers", "its last cycle's balance for each Mo atom, to two figures, without traces but with side reactions, which an endless supply of gas can make huge": "MoI4(g) + 20 N2H4(g) → MoN(s) + 38 H2(g) + 2 I2(g) + 18 N2(g) + 1.1 NH3(g)", "doubt": "For its gases to leave at 325 °C, the model's crowding has to weaken their binding: I2's by at least 3.4 eV. On a real face they may stay, or react in another way.", "route": "One closed route along that cycle's net flows, for one unit of MoN. Others run beside it, so its net reaction needn't be the balance.", "net": {"reaction": "MoI4(g) + N2H4(g) → MoN(s) + 1/2 H2(g) + 2 I2(g) + NH3(g)", "electronic energy, and free energy at 200, 300 and 400 °C with each gas at 1 bar, in eV": {"rev-vdW-DF2": [-1.22, -2.1, -2.24, -2.38], "r²SCAN+rVV10": [-0.68, -1.57, -1.71, -1.85], "optB88-vdW": [-1.08, -1.96, -2.1, -2.24], "RPBE": [-0.37, -1.26, -1.4, -1.54]}, "agreement": "The functionals agree on the sign at 300 °C, where they differ by up to 0.84 eV, or 45% of its mean size."}, "doses": [{"dose": "MoI4", "sum": "MoI4(g) + N* → MoN(s) + 2 I2(g)", "steps": [{"step": "MoI4(g) → MoI2* + 2 I*", "note": "No minimum was found for MoI4*, whose pieces stand for it.", "rev-vdW-DF2": [-7.53, 0.0, 3.5, 3.5, 3.4], "r²SCAN+rVV10": [-7.86, 0.0, 3.5, 3.5, 3.4], "optB88-vdW": [-7.4, 0.0, 3.5, 3.5, 3.4], "RPBE": [-4.87, 0.0, 3.5, 3.5, 3.4]}, {"step": "MoI2* + N* → MoNI2*", "note": "Its top isn't a converged saddle, but is held where a learned potential's was.", "rev-vdW-DF2": [-0.06, 1.13, 0.2, 2.3, 3.7], "r²SCAN+rVV10": [-0.11, 1.08, 0.7, 2.7, 4.1], "optB88-vdW": [-0.06, 1.08, 0.6, 2.6, 4.1], "RPBE": [0.01, 1.18, -0.4, 1.8, 3.3], "log10_prefactor": 12.2}, {"step": "MoNI2* → MoNI* + I*", "rev-vdW-DF2": [-0.56, 0.01, 12.2, 12.2, 12.2], "r²SCAN+rVV10": [-0.55, 0.02, 12.1, 12.1, 12.1], "optB88-vdW": [-0.53, 0.01, 12.1, 12.1, 12.2], "RPBE": [-0.76, 0.03, 11.9, 12.0, 12.0], "bonds_at_the_saddle": "Mo–I 3.30 Å", "log10_prefactor": 12.3}, {"step": "MoNI* → MoN* + I*", "rev-vdW-DF2": [0.11, 0.22, 10.1, 10.5, 10.8], "r²SCAN+rVV10": [0.21, 0.27, 9.5, 10.0, 10.4], "optB88-vdW": [0.13, 0.23, 10.0, 10.4, 10.7], "RPBE": [0.45, 0.45, 8.3, 9.2, 9.9], "bonds_at_the_saddle": "Mo–I 3.54 Å", "log10_prefactor": 12.4}, {"step": "MoN* → MoN(s), as at a kink, with no saddle by assumption", "reaction_energy_eV": {"rev-vdW-DF2": -1.64, "r²SCAN+rVV10": -1.71, "optB88-vdW": -1.57, "RPBE": -1.44}}, {"step": "2 I* → I2(g)", "times": "2", "note": "No minimum was found for I2*, whose pieces stand for it.", "rev-vdW-DF2": [5.41, 5.41, -41.5, -31.6, -24.7], "r²SCAN+rVV10": [5.85, 5.85, -46.2, -35.5, -28.0], "optB88-vdW": [5.37, 5.37, -41.1, -31.3, -24.4], "RPBE": [4.12, 4.12, -27.8, -20.3, -15.1], "log10_prefactor": 15.9}]}, {"dose": "N2H4", "sum": "N2H4(g) → 1/2 H2(g) + NH3(g) + N*", "steps": [{"step": "N2H4(g) → N2H4*", "rev-vdW-DF2": [-1.81, 0.0, 5.2, 5.1, 5.1], "r²SCAN+rVV10": [-1.91, 0.0, 5.2, 5.1, 5.1], "optB88-vdW": [-1.79, 0.0, 5.2, 5.1, 5.1], "RPBE": [-0.84, 0.0, 5.2, 5.1, 5.1]}, {"step": "N2H4* → 2 NH2*", "rev-vdW-DF2": [-2.21, 0.25, 11.4, 11.8, 12.1], "r²SCAN+rVV10": [-2.37, 0.31, 10.8, 11.2, 11.6], "optB88-vdW": [-2.28, 0.21, 11.9, 12.2, 12.4], "RPBE": [-2.16, 0.24, 11.6, 11.9, 12.2], "bonds_at_the_saddle": "N–N 1.76 Å", "log10_prefactor": 14.0}, {"step": "2 NH2* → NH3* + NH*", "rev-vdW-DF2": [-0.03, 0.71, 6.8, 7.9, 8.6], "r²SCAN+rVV10": [0.11, 0.73, 6.6, 7.7, 8.5], "optB88-vdW": [-0.01, 0.72, 6.6, 7.8, 8.5], "RPBE": [-0.04, 0.65, 7.3, 8.3, 9.0], "bonds_at_the_saddle": "N–H 1.39 Å, N–H 1.22 Å", "log10_prefactor": 14.1}, {"step": "NH3* → NH3(g)", "rev-vdW-DF2": [1.28, 1.28, 2.6, 4.8, 6.3], "r²SCAN+rVV10": [1.35, 1.35, 1.9, 4.2, 5.7], "optB88-vdW": [1.3, 1.3, 2.5, 4.7, 6.2], "RPBE": [0.73, 0.73, 8.5, 9.7, 10.4], "log10_prefactor": 16.1}, {"step": "NH* → H* + N*", "rev-vdW-DF2": [-0.07, 1.09, 2.9, 4.7, 6.0], "r²SCAN+rVV10": [-0.04, 1.09, 2.9, 4.7, 5.9], "optB88-vdW": [-0.01, 1.12, 2.5, 4.4, 5.7], "RPBE": [0.01, 1.11, 2.6, 4.5, 5.8], "bonds_at_the_saddle": "N–H 1.45 Å", "log10_prefactor": 14.3}, {"step": "2 H* → H2*", "times": "1/2", "rev-vdW-DF2": [0.37, 0.56, 6.6, 7.8, 8.6], "r²SCAN+rVV10": [0.29, 0.45, 7.8, 8.8, 9.4], "optB88-vdW": [0.26, 0.44, 7.8, 8.8, 9.4], "RPBE": [0.26, 0.42, 8.0, 8.9, 9.6], "bonds_at_the_saddle": "H–H 1.35 Å", "log10_prefactor": 12.7}, {"step": "H2* → H2(g)", "times": "1/2", "rev-vdW-DF2": [0.58, 0.58, 9.6, 10.5, 11.2], "r²SCAN+rVV10": [0.69, 0.69, 8.4, 9.5, 10.3], "optB88-vdW": [0.55, 0.55, 9.9, 10.7, 11.3], "RPBE": [0.33, 0.33, 12.3, 12.7, 13.0], "log10_prefactor": 15.6}]}]}, "competing_reactions": {"fastest_steps_of_each_reactant_and_ligand": {"N2H4*": [{"step": "N2H4* → 2 NH2*", "values": "as above"}, {"step": "N2H4* → NH2NH* + H*", "rev-vdW-DF2": [-0.65, 0.57, 9.0, 9.7, 10.2], "r²SCAN+rVV10": [-0.67, 0.61, 8.6, 9.4, 10.0], "optB88-vdW": [-0.63, 0.61, 8.6, 9.4, 10.0], "RPBE": [-0.48, 0.67, 8.0, 8.9, 9.5], "bonds_at_the_saddle": "N–H 1.45 Å", "log10_prefactor": 14.7}, {"step": "N2H4* → N2H4(g)", "rev-vdW-DF2": [1.81, 1.81, -1.1, 2.0, 4.3], "r²SCAN+rVV10": [1.91, 1.91, -2.2, 1.2, 3.5], "optB88-vdW": [1.79, 1.79, -0.9, 2.2, 4.4], "RPBE": [0.84, 0.84, 9.3, 10.6, 11.6], "log10_prefactor": 18.0}]}, "the_precursor_alone": {"about": "One dose and purge of the precursor on the clean face at 400 °C, in rev-vdW-DF2's simulation.", "gases_given_off_less_taken_up_per_nm2": {"I2(g)": 22, "MoI4(g)": -12, "I(g)": 0.21, "MoI3(g)": 0.048}, "left_on_each_nm2": {"I*": 5.6, "N*": 5.0}, "doubt": "For its gases to leave at 400 °C, the model's crowding has to weaken their binding: I2's by at least 3.2 eV and I's by at least 1.8 eV. On a real face they may stay, or react in another way.", "one_of_its_routes": "MoI4(g) → Mo(s) + 2 I2(g)", "steps": [{"step": "MoI4(g) → MoI2* + 2 I*", "values": "as above"}, {"step": "MoI2* → MoI* + I*", "rev-vdW-DF2": [-0.14, 0.07, 11.7, 11.9, 12.0], "r²SCAN+rVV10": [-0.05, 0.11, 11.3, 11.5, 11.6], "optB88-vdW": [-0.09, 0.1, 11.4, 11.6, 11.7], "RPBE": [0.07, 0.22, 10.1, 10.5, 10.8], "bonds_at_the_saddle": "Mo–I 3.19 Å", "log10_prefactor": 12.5}, {"step": "MoI* → Mo* + I*", "rev-vdW-DF2": [-0.14, 0.15, 11.0, 11.3, 11.5], "r²SCAN+rVV10": [0.02, 0.17, 10.8, 11.1, 11.3], "optB88-vdW": [-0.1, 0.14, 11.1, 11.4, 11.5], "RPBE": [-0.03, 0.1, 11.5, 11.7, 11.8], "bonds_at_the_saddle": "Mo–I 3.20 Å", "log10_prefactor": 12.6}, {"step": "2 I* → I2(g)", "times": "2", "values": "as above"}, {"step": "Mo* → Mo(s)", "reaction_energy_eV": {"rev-vdW-DF2": -2.04, "r²SCAN+rVV10": -2.27, "optB88-vdW": -1.96, "RPBE": -2.14}}]}, "by_thermodynamics": {"about": "Each reactant's most favourable overall reaction by itself or with the film, whatever its rate, among the calculated solids and this network's gases, by rev-vdW-DF2's free energy at 300 °C.", "MoI4": {"reaction": "Mo2N(s) + MoI4(g) → 2 MoI2(s) + MoN(s)", "electronic energy, and free energy at 200, 300 and 400 °C with each gas at 1 bar, in eV": {"rev-vdW-DF2": [-2.75, -1.49, -1.24, -0.99], "r²SCAN+rVV10": [-2.75, -1.49, -1.24, -1.0], "optB88-vdW": [-2.88, -1.62, -1.37, -1.12], "RPBE": [-1.06, 0.2, 0.45, 0.7]}, "agreement": "The functionals disagree on the sign at 300 °C, where they differ by up to 1.82 eV, or 169% of its mean size."}, "N2H4": {"reaction": "2 Mo2N(s) + N2H4(g) → 4 MoN(s) + 2 H2(g)", "electronic energy, and free energy at 200, 300 and 400 °C with each gas at 1 bar, in eV": {"rev-vdW-DF2": [-2.5, -3.19, -3.23, -3.28], "r²SCAN+rVV10": [-2.53, -3.21, -3.26, -3.31], "optB88-vdW": [-2.67, -3.35, -3.4, -3.44], "RPBE": [-1.3, -1.98, -2.02, -2.07]}, "agreement": "The functionals agree on the sign at 300 °C, where they differ by up to 1.38 eV, or 46% of its mean size."}}, "decomposition_in_the_gas": {"method": "Single points in Gaussian bases in our DFT code, on PBE0-D3(BJ) structures, for the single steps that a search with the learned potential OrbMol-v2 found likeliest. Saddles have transition-state theory's rates, and bonds that break without one a ceiling, from rejoining at every collision. The rates are for 10 Pa of the vapour in 100 Pa of N2, and are forward ones alone, so less is lost where the products rejoin. Surfaces, chains and routes of several steps aren't counted, and can be far faster. Against 5 measured rates of silanes' and aluminium alkyls' eliminations at high pressure, the rates were off by a mean factor of 18.1 in ωB97M-V, 19.8 in PBE0-D3(BJ) and 86.0 in r²SCAN-D4. As free-energy barriers, in ωB97M-V, 8 differences between them of over 0.2 eV (0.68 on average) were 29% off, and 100% had the right sign. So ωB97M-V missed our pass mark (tenfold, with differences under 50% off and 85% right in sign). No transition metal's rate was checked, nor the slowing at low pressure. These rates aren't in the simulation.", "MoI4": {"fastest_at_400_°C": "MoI4 → MoI3 + I", "doubts": ["Some of these results are doubtful; see the notes after them."], "log10 of a ceiling on the calculated channels' forward rate per second at 200, 300 and 400 °C": {"ωB97M-V": [-5.8, -2.7, -0.6], "PBE0-D3(BJ)": [-8.7, -5.0, -2.5], "r²SCAN-D4": [-10.2, -6.2, -3.5], "ωB97M(2)": [-9.8, -5.8, -3.2], "CCSD(T)": [-8.4, -4.8, -2.3]}, "notes_on_the_results": {"doubts": ["ωB97M-V's energy of MoI4 → MoI3 + I is 27 kJ/mol below CCSD(T)'s 251 (both electronic), so the main value is unsure."]}}, "N2H4": {"fastest_at_400_°C": "N2H4 → 2 NH2", "doubts": ["The total lacks N2H4 → NHNH + H2, which has no rate but may be faster."], "log10 of a ceiling on the calculated channels' forward rate per second at 200, 300 and 400 °C": {"ωB97M-V": [-16.7, -11.6, -8.0], "PBE0-D3(BJ)": [-16.1, -11.1, -7.6], "r²SCAN-D4": [-13.5, -9.0, -5.9], "ωB97M(2)": [-16.8, -11.7, -8.1], "CCSD(T)": [-15.6, -10.7, -7.3]}}}}, "simulated_growth": {"about": "Simulated every 25 °C. Growth is the metal's atoms a nm² in the last cycle, and counts from 0.15. It's unlimited, as in chemical vapour deposition, if it's over 30 or if a dose of the precursor by itself still deposits over a quarter as much after 200 to 1,900 s of it, on the shared steps, which lack any traps or routes that this cycle's add. That deposit may then still be changing, by tenfold or more. What one reactant deposits otherwise is named at about that share, and etching is a net loss of the metal. Such rates assume an endless supply of gas. Self-limited growth needn't be saturated, since the cycle may clear the residues that stop a reactant by itself. A window is where growth is self-limited, the metal's share of the deposit is within 9 at.% of the film's, the precursor doesn't go on depositing with its residues, and no foreign solid is named. One is named only if it's favoured at the end of every dose (in unlimited growth, of the precursor's), among the elements and the incomplete set of compounds, nearly all binary, that were calculated. The face also has to hold over one atom a nm² of each of its foreign elements, even if only in whole ligands, so a solid may be favoured within a window too. Of several, the one that gains most for each of its atoms is named, though another may be more stable. Wherever growth passed those tests as self-limited, up to five cycles were also run with the precursor's dose 100 times as long, and likewise with that of any co-reactant with Al or Zn. The precursor's part of a deposit is its metal, and that co-reactant's is all the rest. Unless that part was then under 4.5 atoms a nm², or under 7.5 times the usual growth, whole runs followed with the dose 10 and 100 times as long, and one that swings gives its mean. A rise from one length to the next is steep if each usual dose's length adds over 0.15 atoms a nm², and over a quarter of the usual growth. Growth doesn't count as self-limited where that part passes 45 atoms a nm² (80 for the precursor on a metal, with a co-reactant of Si or B, or with one of Al or Zn where the precursor alone deposits under 0.15) with or after a steep rise, even if it then levels off. Where the hundredfold dose gave under 45, but over 13.5 and over 22.5 times the usual growth, a dose 1,000 times as long was run too, which counts only if its own rise is steep. All those runs start from the clean face, which a longer dose can poison sooner, so a rise can be missed. The amounts are given up to 400 °C, and not for the further runs. All four functionals put every checked deposition from a halide, a carbonyl or RuO4 too far uphill, by about half of its enthalpy's mean size, so a lack of growth, or etching, may be false even where they agree.", "doubt": "On a nitride the model has only some of the states through which a real cycle may run, and the metal has to lose its halogens and organic ligands before it joins the film. That can decide the outcome, so a lack of growth may be false. In rev-vdW-DF2 a deposit of another composition grows at 250 to 650 °C, which doesn't count as the film. At 250 °C the solids gain 1.0 N for each Mo. Any metal from the precursor by itself grows at this compound face's rates, though it would soon cover the face, so such growth may be false. MoI3 leaves as fast as its vapour pressure in the model allows at 400 to 450 °C in rev-vdW-DF2; 425 to 550 °C in r²SCAN+rVV10; 425 to 475 °C in optB88-vdW. That rate is an upper bound, and the pressure can be several powers of ten off, so any etching, onset or end of growth there is unsure. In rev-vdW-DF2 MoI4's dose is over 10,000 times its vapour pressure at 50 to 75 °C, so it would probably just condense there. The model doesn't let it, so any growth there may be false. In rev-vdW-DF2 at 375 to 400 °C a dose converts or removes nearly all of the main solid in the one layer within reach, so with a deeper reach it might go on. Near or below the simulated amounts of N*, DFT's layers rebuild the face or react, so their saturation is unsure, and a real face may go on reacting.", "rev-vdW-DF2": {"outcomes": {"50 to 225 °C": "no growth of Mo2N", "250 °C": "self-limited growth, off the film's composition", "275 to 350 °C": "growth, off the film's composition; the deposit rises steeply with a longer dose of MoI4, to several layers", "375 °C": "growth, off the film's composition; a dose converts or removes nearly all of the main solid within reach, so the amounts may depend on that assumed depth; the deposit rises steeply with a longer dose of MoI4, to several layers", "400 to 650 °C": "unlimited growth, off the film's composition; a dose converts or removes nearly all of the main solid within reach, so the amounts may depend on that assumed depth"}, "°C": [100, 150, 200, 250, 300, 350, 400], "Mo in a cycle": [0, 0, 0.033, 0.34, 2.6, 13, 37], "N in a cycle": [0, 0, 0.033, 0.34, 2.6, 13, 37], "Mo from the precursor alone": [0, 0, 0, 0.02, 0.23, 1.9, 11], "atoms a nm² in a cycle with longer doses of MoI4": {"250 °C": {"times as long": [1, 10, 100, 1000], "Mo": [0.34, 2.5, 22, 130], "N": [0.34, 2.5, 22, 130]}, "275 °C": {"times as long": [1, 10, 100], "Mo": [1.0, 8.3, 47], "N": [1.0, 8.3, 47]}, "300 °C": {"times as long": [1, 10, 100], "Mo": [2.6, 20, 110], "N": [2.6, 20, 110]}, "325 °C": {"times as long": [1, 10, 100], "Mo": [6.3, 36, 270], "N": [6.3, 36, 270]}, "350 °C": {"times as long": [1, 10, 100], "Mo": [13, 70, 620], "N": [13, 70, 620]}, "375 °C": {"times as long": [1, 10, 100], "Mo": [23, 140, 1400], "N": [23, 140, 1400]}}, "at_225_°C_where_the_cycles_give_no_growth": {"left_on_each_nm2": {"N*": 11, "I*": 3.0, "MoNI3*": 0.95}, "most_limiting_step": "2 I* → I2(g), in the dose and purge of MoI4. Its barrier on the bare face is 5.41 eV. Made ten times faster both ways, it raises the growth a few cycles later from 0.1 to 0.3, the most of 17 tried that pile up no residue. Over the last 20 of 200 more cycles the mean growth is 0.3 with that haste, and 0.1 without."}}, "r²SCAN+rVV10": {"outcomes": {"50 °C": "no growth of Mo2N, with solid MoI2 favoured", "75 to 275 °C": "no growth of Mo2N", "300 to 350 °C": "self-limited growth, off the film's composition", "375 to 450 °C": "growth, off the film's composition; the deposit rises steeply with a longer dose of MoI4, to several layers", "475 °C": "growth, off the film's composition; a dose converts or removes nearly all of the main solid within reach, so the amounts may depend on that assumed depth; the deposit rises steeply with a longer dose of MoI4, to several layers", "500 to 650 °C": "unlimited growth, off the film's composition; a dose converts or removes nearly all of the main solid within reach, so the amounts may depend on that assumed depth"}, "°C": [100, 150, 200, 250, 300, 350, 400], "Mo in a cycle": [0, 0, 0, 0, 0.22, 1.3, 5.8], "N in a cycle": [0, 0, 0, 0, 0.22, 1.3, 5.8], "Mo from the precursor alone": [0, 0, 0, 0, 0, 0.022, 0.18], "atoms a nm² in a cycle with longer doses of MoI4": {"300 °C": {"times as long": [1, 10, 100], "Mo": [0.22, 1.9, 7.3], "N": [0.22, 1.9, 7.3]}, "325 °C": {"times as long": [1, 10, 100], "Mo": [0.53, 5.2, 13], "N": [0.53, 5.2, 13]}, "350 °C": {"times as long": [1, 10, 100], "Mo": [1.3, 7.0, 26], "N": [1.3, 7.0, 26]}, "375 °C": {"times as long": [1, 10, 100], "Mo": [3.1, 11, 56], "N": [3.1, 11, 56]}, "400 °C": {"times as long": [1, 10, 100], "Mo": [5.8, 20, 120], "N": [5.8, 20, 120]}}, "at_275_°C_where_the_cycles_give_no_growth": {"left_on_each_nm2": {"N*": 11, "I*": 5.3, "MoNI3*": 0.082}, "most_limiting_step": "2 I* → I2(g), in the dose and purge of MoI4. Its barrier on the bare face is 5.85 eV. Made ten times faster both ways, it raises the growth a few cycles later from 0.082 to 0.34, the most of 17 tried that pile up no residue. Over the last 20 of 200 more cycles the mean growth is 0.34 with that haste, and 0.082 without."}}, "optB88-vdW": {"outcomes": {"50 to 200 °C": "no growth of Mo2N", "225 to 275 °C": "self-limited growth, off the film's composition", "300 to 350 °C": "growth, off the film's composition; the deposit rises steeply with a longer dose of MoI4, to several layers", "375 to 400 °C": "growth, off the film's composition; a dose converts or removes nearly all of the main solid within reach, so the amounts may depend on that assumed depth; the deposit rises steeply with a longer dose of MoI4, to several layers", "425 to 650 °C": "unlimited growth, off the film's composition; a dose converts or removes nearly all of the main solid within reach, so the amounts may depend on that assumed depth"}, "°C": [100, 150, 200, 250, 300, 350, 400], "Mo in a cycle": [0, 0, 0.056, 0.53, 3.6, 11, 29], "N in a cycle": [0, 0, 0.056, 0.53, 3.6, 11, 29], "Mo from the precursor alone": [0, 0, 0, 0.011, 0.14, 1.1, 6.9], "atoms a nm² in a cycle with longer doses of MoI4": {"225 °C": {"times as long": [1, 10, 100], "Mo": [0.18, 1.6, 7.8], "N": [0.18, 1.6, 7.8]}, "250 °C": {"times as long": [1, 10, 100, 1000], "Mo": [0.53, 5.2, 17, 72], "N": [0.53, 5.2, 17, 72]}, "275 °C": {"times as long": [1, 10, 100], "Mo": [1.4, 8.2, 31], "N": [1.4, 8.2, 31]}, "300 °C": {"times as long": [1, 10, 100], "Mo": [3.6, 16, 68], "N": [3.6, 16, 68]}, "325 °C": {"times as long": [1, 10, 100], "Mo": [6.8, 27, 160], "N": [6.8, 27, 160]}, "350 °C": {"times as long": [1, 10, 100], "Mo": [11, 48, 380], "N": [11, 48, 380]}, "375 °C": {"times as long": [1, 10, 100], "Mo": [20, 94, 840], "N": [20, 94, 840]}, "400 °C": {"times as long": [1, 10, 100], "Mo": [29, 180, 1800], "N": [29, 180, 1800]}}, "at_200_°C_where_the_cycles_give_no_growth": {"left_on_each_nm2": {"N*": 11, "I*": 5.2, "MoNI3*": 0.12}, "most_limiting_step": "2 I* → I2(g), in the dose and purge of MoI4. Its barrier on the bare face is 5.37 eV. Made ten times faster both ways, it raises the growth a few cycles later from 0.056 to 0.2, the most of 15 tried that pile up no residue. Over the last 20 of 200 more cycles the mean growth is 0.2 with that haste, and 0.056 without."}}, "RPBE": {"outcomes": {"50 to 200 °C": "no growth of Mo2N", "225 to 275 °C": "self-limited growth, off the film's composition", "300 to 350 °C": "growth, off the film's composition; the deposit rises steeply with a longer dose of MoI4, to several layers", "375 to 475 °C": "unlimited growth, off the film's composition; a dose converts or removes nearly all of the main solid within reach, so the amounts may depend on that assumed depth", "500 °C": "unlimited growth, off the film's composition", "525 to 650 °C": "unlimited growth"}, "°C": [100, 150, 200, 250, 300, 350, 400], "Mo in a cycle": [0, 0, 0.052, 0.52, 3.1, 12, 31], "N in a cycle": [0, 0, 0.052, 0.52, 3.1, 12, 31], "Mo from the precursor alone": [0, 0, 0, 0, 0.12, 1.8, 15], "atoms a nm² in a cycle with longer doses of MoI4": {"225 °C": {"times as long": [1, 10, 100], "Mo": [0.17, 1.5, 8.1], "N": [0.17, 1.5, 8.1]}, "250 °C": {"times as long": [1, 10, 100, 1000], "Mo": [0.52, 4.1, 19, 44], "N": [0.52, 4.1, 19, 44]}, "275 °C": {"times as long": [1, 10, 100], "Mo": [1.3, 8.3, 26], "N": [1.3, 8.3, 26]}, "300 °C": {"times as long": [1, 10, 100], "Mo": [3.1, 18, 50], "N": [3.1, 18, 50]}, "325 °C": {"times as long": [1, 10, 100], "Mo": [6.2, 26, 120], "N": [6.2, 26, 120]}, "350 °C": {"times as long": [1, 10, 100], "Mo": [12, 45, 320], "N": [12, 45, 240]}}, "at_200_°C_where_the_cycles_give_no_growth": {"left_on_each_nm2": {"N*": 11, "I*": 5.6}, "most_limiting_step": "2 I* → I2(g), in the dose and purge of MoI4. Its barrier on the bare face is 4.12 eV. Made ten times faster both ways, it raises the growth a few cycles later from 0.052 to 0.23, the most of 18 tried that pile up no residue. Over the last 20 of 200 more cycles the mean growth is 0.23 with that haste, and 0.052 without."}}, "rev-vdW-DF2, if every adsorbate crowds every other": {"50 to 100 °C": "no growth of Mo2N, with solid MoI2 favoured", "125 to 350 °C": "no growth of Mo2N", "375 to 650 °C": "unlimited growth, off the film's composition"}, "rev-vdW-DF2, if a metal atom can join or leave the film with one halogen, as at a kink": {"50 to 200 °C": "no growth of Mo2N", "225 to 250 °C": "self-limited growth, off the film's composition", "275 to 325 °C": "growth, off the film's composition; the deposit rises steeply with a longer dose of MoI4, to several layers", "350 °C": "unlimited growth, off the film's composition", "375 to 525 °C": "unlimited growth, off the film's composition; a dose converts or removes nearly all of the main solid within reach, so the amounts may depend on that assumed depth", "550 to 650 °C": "unlimited growth, off the film's composition"}}, "one_simulated_cycle": {"about": "Cycle 3 of rev-vdW-DF2's simulation at 325 °C, on each nm². Only the largest amounts are given.", "doses": [{"dose": "MoI4", "gases_given_off_less_taken_up": {"I2(g)": 13, "MoI4(g)": -6.3, "I(g)": 0.015}, "left_after_its_purge": {"N*": 5.6, "I*": 5.6}, "change_in_solids": {"MoN(s)": 4.7, "Mo2N(s)": 0.79, "Mo(s)": 0.036}}, {"dose": "N2H4", "gases_given_off_less_taken_up": {"H2(g)": 240, "N2H4(g)": -120, "N2(g)": 120, "NH3(g)": 6.8}, "left_after_its_purge": {"N*": 11, "I*": 5.6}, "change_in_solids": {"MoN(s)": 1.6, "Mo2N(s)": -0.79, "Mo(s)": -0.036}}]}, "simulated_window_up_to_400_°C": {"rev-vdW-DF2": "none", "r²SCAN+rVV10": "none", "optB88-vdW": "none", "RPBE": "none", "agreement": "No functional has one.", "rev-vdW-DF2, if every adsorbate crowds every other": "none", "rev-vdW-DF2, if the steps whose tops weren't found have no barrier": "none", "rev-vdW-DF2, if a metal atom can join or leave the film with one halogen, as at a kink": "none", "self-limited growth, without the window's other conditions": {"rev-vdW-DF2": "250 °C", "r²SCAN+rVV10": "300 to 350 °C", "optB88-vdW": "225 to 275 °C", "RPBE": "225 to 275 °C"}}}